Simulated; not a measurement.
{"material": "amorphous SiO₂/largely crystalline HfO₂ with an oxide layer of 75% Zr and 25% Pb", "family": "dipole layers between amorphous silica and largely crystalline hafnia", "design": {"dopant": "Zr", "codopant": "Pb", "share": 25}, "added_cations_1e14_per_cm2": {"Pb": 1.81, "Zr": 5.44}, "method": "Learned potentials made this structure. NEP89 quenched the two films, and PET-MAD relaxed them, and then, with every mass set to 25 u, melted the middle of the stack at 5000 K, held it at 3200 K for 4.5 ps, cooled it to 1400 K in 9 ps and then to 100 K, and relaxed it. r²SCAN at 500 eV (PAW, Γ point, dipole correction) then relaxed it for up to 12 steps, towards 0.12 eV/Å. Atoms tagged 0 stayed where the potentials put them, and those tagged 2 moved as one body. The undoped stacks' and crystalline oxides' values were calculated beforehand in the DFT code, with the same PAW files. A threshold shift is the vacuum step of a blank, which is the same stack with a layer of HfO₂, less this stack's.", "check_against_measurements": "This method missed its check: for six elements, differences between mean shifts were 0.32 V off, where 0.25 was allowed and predicting no change gives 0.44. That supports a large change's direction, and not its size. The other quantities are unchecked. No measured shift was compared for Pb. No measured shift was compared for Zr.", "limits": "There is no silicon channel, gate metal or fixed charge, and the layer was put at the interface by hand. The potentials have no explicit long-range electrostatics. PET-MAD's energies favour large dipoles more than r²SCAN's do, so it probably exaggerates differences between layers. The slab's free faces can set its gap. The melt's height is fixed by an assumed volume for each oxide, which the added thickness mostly repeats.", "note": "This is one small glass. Its step scatters from glass to glass by 0.6 to 1.2 V, depending on the layer, so only the mean of many is a prediction. A state's shares are as the DFT code divides it among the atoms, and another division would give other shares.", "zero_of_the_shifts": "The blank only adds HfO₂ to HfO₂, which should shift nothing, yet its vacuum step lies 0.26 ± 0.05 V from that of the stack with no layer, for an unknown cause. So the zero of these shifts is unsure by about that much, and those from the blank were mostly more negative than the measured ones. This layer's mean shift is negative from the blank and positive from the stack with no layer, so the calculation doesn't show which way it moves a threshold.", "threshold_shift_of_all_cells_V": {"mean": -0.246, "standard_error": 0.059, "cells": 128, "mean_from_the_stack_with_no_layer": 0.019}, "r2SCAN": {"vacuum_step_hafnia_less_silica_eV": -1.749, "slab_gap_eV": 4.092, "highest_filled_state_shares": {"O": 0.94, "Si": 0.02, "Hf": 0.01, "Pb": 0.01, "Zr": 0.02}, "lowest_empty_state_shares": {"O": 0.36, "Si": 0.01, "Hf": 0.05, "Pb": 0.47, "Zr": 0.1}, "threshold_shift_V": -0.076, "largest_force_left_eV_per_angstrom": 0.087, "dopants": {"Pb": {"effective_coordination_number": 3.11, "oxygen_bond_angstrom": 2.32, "share_of_its_oxygens_on_Si": 0.29, "share_of_its_oxygens_on_Hf": 0.57}, "Zr": {"effective_coordination_number": 5.34, "oxygen_bond_angstrom": 2.078, "share_of_its_oxygens_on_Si": 0.19, "share_of_its_oxygens_on_Hf": 0.67}}, "Si_O_Si_bridges": 45, "oxygens_on_one_Si": 6, "O_O_bonds": 0}, "structure_from_the_learned_potentials": {"cell_angstrom": [10.5, 10.5, 29.0], "elements": "O Si O O O O O O Si Si O O O Si O O O Si O O Si O O O Si Si O Si Si Si Si O O O O O O Si Si O Si O Si O O O O O Si Si O O O Si O O O Si O O Si O Si O O Si Si O O O O O Hf O O O Hf O O O O O O O O O Hf O Hf O O O O O O O Hf O O O O O Hf O Hf O O O Hf O Hf Hf Hf O O O Hf O Hf Hf O O O Hf Hf O Hf O Hf O O Hf O O O Hf O Hf Hf Hf O Hf O O O O Pb Zr O Zr O Zr O Pb Zr Zr O O O Zr O O O O O O", "tags": "1100001100011111010100011011000110001000100101011100010010010101011010002121112222112222121221221112211112122222121211112112212221221111121221111111111111111111111111", "positions_angstrom": [[0.568, 6.496, 11.362], [0.755, 1.197, 9.163], [7.84, 9.416, 5.548], [8.157, 5.403, 7.337], [1.144, 0.239, 5.794], [3.814, 4.537, 5.535], [7.245, 9.129, 10.037], [6.475, 0.99, 9.701], [5.002, 1.686, 6.07], [2.759, 5.348, 6.498], [5.724, 2.92, 5.324], [2.782, 2.137, 11.472], [2.81, 8.012, 11.276], [2.578, 1.14, 12.717], [4.64, 9.616, 10.069], [2.013, 7.134, 13.678], [7.448, 3.324, 8.846], [10.107, 5.161, 11.287], [1.737, 1.59, 7.917], [0.977, 0.843, 12.875], [8.158, 5.497, 5.71], [0.932, 2.723, 5.596], [3.029, 6.828, 5.916], [9.392, 4.911, 9.782], [8.487, 8.948, 11.05], [9.995, 9.21, 8.6], [9.715, 8.523, 10.028], [1.88, 3.355, 10.919], [6.322, 9.556, 6.114], [4.019, 7.942, 6.532], [8.679, 4.283, 8.387], [5.222, 5.757, 9.903], [7.999, 7.884, 12.123], [1.177, 5.092, 6.396], [6.14, 9.698, 7.732], [0.122, 8.522, 5.552], [0.73, 4.057, 11.788], [4.744, 5.787, 8.394], [5.435, 4.437, 5.779], [9.903, 0.354, 8.65], [4.051, 9.052, 11.502], [5.652, 0.36, 5.454], [0.051, 3.935, 6.174], [5.516, 4.896, 12.242], [9.838, 3.474, 7.569], [5.201, 3.168, 10.091], [8.956, 8.503, 7.588], [1.102, 0.166, 10.411], [0.284, 10.314, 11.809], [6.132, 2.391, 9.005], [4.578, 7.365, 7.968], [5.369, 8.294, 5.7], [9.338, 4.465, 5.22], [1.516, 7.544, 12.175], [8.583, 6.984, 5.309], [2.973, 9.179, 6.441], [0.865, 2.68, 9.825], [1.333, 9.26, 6.398], [5.412, 1.902, 7.615], [3.091, 4.484, 10.819], [9.041, 8.372, 5.966], [0.619, 8.866, 12.401], [1.845, 1.586, 6.297], [3.492, 10.307, 12.459], [5.596, 4.886, 7.341], [4.724, 4.521, 10.852], [6.073, 9.956, 9.347], [3.397, 1.702, 5.887], [9.146, 10.352, 11.688], [3.217, 5.222, 8.08], [0.969, 8.95, 7.955], [6.674, 5.241, 5.08], [6.424, 7.664, 23.494], [9.361, 0.75, 18.292], [10.38, 5.925, 23.867], [2.925, 5.916, 16.236], [8.058, 2.385, 18.761], [9.295, 2.348, 20.343], [2.322, 9.422, 23.914], [5.127, 9.413, 23.863], [2.64, 4.166, 22.09], [10.421, 4.177, 21.904], [7.708, 9.285, 16.47], [9.452, 3.912, 18.358], [2.323, 5.916, 23.908], [7.896, 0.667, 22.103], [6.422, 0.665, 23.49], [7.568, 9.418, 23.92], [2.685, 2.257, 18.576], [10.427, 0.668, 21.907], [10.475, 8.027, 15.503], [10.372, 2.429, 23.858], [2.646, 0.666, 22.099], [4.116, 0.531, 18.196], [5.177, 7.658, 21.905], [7.899, 7.671, 22.109], [2.747, 9.331, 18.484], [6.814, 0.836, 18.219], [6.52, 9.259, 19.623], [5.17, 4.163, 21.897], [2.316, 2.421, 23.909], [2.922, 2.355, 16.565], [5.442, 0.66, 19.742], [1.606, 0.569, 18.31], [5.499, 4.231, 19.724], [10.429, 7.682, 21.914], [4.417, 4.677, 18.052], [7.893, 4.172, 22.097], [3.761, 5.916, 22.38], [7.564, 2.418, 23.909], [9.011, 5.921, 22.393], [1.173, 4.17, 23.487], [1.855, 7.642, 15.62], [5.176, 0.66, 21.902], [6.922, 3.981, 18.205], [5.126, 5.909, 23.859], [5.357, 7.614, 19.836], [1.282, 2.345, 20.08], [8.078, 9.663, 18.35], [0.032, 7.644, 19.714], [5.121, 2.416, 23.856], [9.277, 9.428, 20.217], [9.287, 5.881, 20.16], [1.178, 7.671, 23.497], [1.173, 0.67, 23.492], [4.149, 7.625, 18.229], [3.762, 9.417, 22.386], [7.568, 5.914, 23.918], [9.006, 2.422, 22.384], [4.014, 9.414, 20.222], [10.378, 9.429, 23.878], [3.757, 2.417, 22.379], [1.274, 5.988, 19.962], [4.779, 4.141, 15.099], [7.955, 3.47, 14.757], [0.276, 4.141, 19.829], [1.786, 4.105, 18.342], [6.418, 4.166, 23.485], [0.194, 0.578, 19.823], [9.015, 9.422, 22.398], [2.647, 7.669, 22.102], [5.094, 5.797, 16.202], [4.013, 5.904, 20.266], [1.294, 9.255, 19.947], [0.786, 4.171, 14.828], [6.795, 6.523, 17.025], [4.231, 0.487, 15.832], [2.759, 5.92, 18.523], [5.325, 6.917, 14.625], [8.204, 5.616, 18.28], [4.068, 2.453, 20.074], [9.302, 4.796, 14.537], [7.95, 6.516, 14.35], [6.162, 2.996, 13.647], [2.638, 3.69, 15.182], [6.422, 6.838, 12.946], [6.56, 2.422, 20.156], [5.236, 8.281, 12.264], [6.581, 6.018, 19.763], [8.576, 7.592, 15.92], [9.032, 5.074, 12.479], [1.516, 7.614, 17.958], [9.049, 7.727, 18.221], [2.814, 9.295, 16.277], [3.072, 1.99, 14.01], [9.252, 5.684, 16.455]]}, "structure_after_r2SCAN": {"cell_angstrom": [10.5, 10.5, 29.0], "elements": "O Si O O O O O O Si Si O O O Si O O O Si O O Si O O O Si Si O Si Si Si Si O O O O O O Si Si O Si O Si O O O O O Si Si O O O Si O O O Si O O Si O Si O O Si Si O O O O O Hf O O O Hf O O O O O O O O O Hf O Hf O O O O O O O Hf O O O O O Hf O Hf O O O Hf O Hf Hf Hf O O O Hf O Hf Hf O O O Hf Hf O Hf O Hf O O Hf O O O Hf O Hf Hf Hf O Hf O O O O Pb Zr O Zr O Zr O Pb Zr Zr O O O Zr O O O O O O", "tags": "1100001100011111010100011011000110001000100101011100010010010101011010002121112222112222121221221112211112122222121211112112212221221111121221111111111111111111111111", "positions_angstrom": [[0.515, 6.414, 11.207], [0.761, 1.156, 9.159], [7.84, 9.416, 5.548], [8.157, 5.403, 7.337], [1.144, 0.239, 5.794], [3.814, 4.537, 5.535], [7.233, 9.064, 10.062], [6.527, 0.949, 9.683], [5.002, 1.686, 6.07], [2.759, 5.348, 6.498], [5.724, 2.92, 5.324], [2.777, 2.047, 11.41], [2.804, 7.869, 11.085], [2.578, 0.991, 12.607], [4.648, 9.562, 10.006], [2.029, 6.81, 13.446], [7.448, 3.324, 8.846], [10.112, 5.056, 11.233], [1.737, 1.59, 7.917], [0.981, 0.716, 12.831], [8.158, 5.497, 5.71], [0.932, 2.723, 5.596], [3.029, 6.828, 5.916], [9.4, 4.873, 9.746], [8.468, 8.793, 11.062], [9.995, 9.21, 8.6], [9.704, 8.467, 10.004], [1.88, 3.284, 10.893], [6.322, 9.556, 6.114], [4.019, 7.942, 6.532], [8.679, 4.283, 8.387], [5.224, 5.701, 9.902], [7.95, 7.687, 12.096], [1.177, 5.092, 6.396], [6.14, 9.698, 7.732], [0.122, 8.522, 5.552], [0.772, 4.01, 11.784], [4.744, 5.787, 8.394], [5.435, 4.437, 5.779], [9.903, 0.354, 8.65], [4.029, 8.912, 11.378], [5.652, 0.36, 5.454], [0.051, 3.935, 6.174], [5.444, 4.751, 12.207], [9.838, 3.474, 7.569], [5.186, 3.089, 10.054], [8.956, 8.503, 7.588], [1.093, 0.082, 10.381], [0.293, 10.168, 11.782], [6.161, 2.349, 8.988], [4.578, 7.365, 7.968], [5.369, 8.294, 5.7], [9.338, 4.465, 5.22], [1.534, 7.385, 12.002], [8.583, 6.984, 5.309], [2.973, 9.179, 6.441], [0.821, 2.624, 9.837], [1.333, 9.26, 6.398], [5.412, 1.902, 7.615], [3.073, 4.407, 10.729], [9.041, 8.372, 5.966], [0.716, 8.733, 12.352], [1.845, 1.586, 6.297], [3.452, 10.144, 12.331], [5.596, 4.886, 7.341], [4.695, 4.435, 10.793], [6.099, 9.918, 9.342], [3.397, 1.702, 5.887], [9.157, 10.158, 11.745], [3.217, 5.222, 8.08], [0.969, 8.95, 7.955], [6.674, 5.241, 5.08], [6.156, 6.863, 23.253], [9.11, -0.022, 18.062], [10.113, 5.124, 23.627], [2.648, 5.31, 16.056], [7.797, 1.617, 18.516], [9.028, 1.565, 20.101], [2.054, 8.62, 23.674], [4.859, 8.612, 23.623], [2.373, 3.365, 21.85], [10.154, 3.376, 21.663], [7.52, 8.608, 16.259], [9.206, 3.125, 18.111], [2.055, 5.115, 23.668], [7.629, -0.134, 21.862], [6.155, -0.136, 23.25], [7.301, 8.617, 23.68], [2.439, 1.477, 18.358], [10.16, -0.133, 21.666], [10.283, 7.283, 15.246], [10.105, 1.628, 23.617], [2.379, -0.135, 21.859], [3.871, -0.236, 18.004], [4.91, 6.857, 21.665], [7.632, 6.87, 21.869], [2.486, 8.588, 18.28], [6.552, 0.062, 17.997], [6.262, 8.481, 19.41], [4.902, 3.362, 21.657], [2.049, 1.62, 23.669], [2.752, 1.576, 16.382], [5.202, -0.116, 19.522], [1.353, -0.206, 18.095], [5.234, 3.457, 19.469], [10.162, 6.881, 21.674], [4.123, 3.896, 17.832], [7.626, 3.371, 21.857], [3.493, 5.114, 22.14], [7.296, 1.617, 23.668], [8.744, 5.12, 22.153], [0.905, 3.369, 23.246], [1.669, 7.016, 15.371], [4.908, -0.141, 21.662], [6.674, 3.231, 17.976], [4.858, 5.108, 23.619], [5.128, 6.821, 19.595], [1.021, 1.584, 19.845], [7.828, 8.907, 18.156], [-0.186, 6.884, 19.495], [4.854, 1.615, 23.616], [9.02, 8.66, 19.996], [9.038, 5.096, 19.914], [0.911, 6.87, 23.257], [0.906, -0.131, 23.251], [4.002, 6.782, 17.892], [3.495, 8.616, 22.145], [7.301, 5.113, 23.678], [8.739, 1.62, 22.143], [3.753, 8.567, 19.971], [10.111, 8.628, 23.638], [3.49, 1.616, 22.139], [1.02, 5.192, 19.747], [4.601, 3.818, 15.015], [7.845, 2.888, 14.419], [0.013, 3.362, 19.583], [1.524, 3.336, 18.054], [6.151, 3.364, 23.245], [-0.071, -0.185, 19.596], [8.748, 8.62, 22.157], [2.38, 6.868, 21.862], [4.853, 5.507, 16.076], [3.746, 5.153, 20.027], [1.037, 8.512, 19.764], [0.683, 3.611, 14.716], [6.605, 5.911, 16.918], [4.054, -0.196, 15.634], [2.495, 5.146, 18.313], [5.135, 6.664, 14.561], [7.967, 4.849, 18.067], [3.808, 1.667, 19.861], [9.201, 4.201, 14.328], [7.687, 5.931, 14.221], [5.873, 2.672, 13.496], [2.512, 3.202, 15.259], [6.299, 6.62, 12.875], [6.303, 1.647, 19.913], [5.169, 8.116, 12.179], [6.329, 5.222, 19.569], [8.404, 6.919, 15.778], [9.019, 4.857, 12.378], [1.295, 6.888, 17.811], [8.849, 6.998, 18.012], [2.592, 8.616, 16.119], [3.151, 1.748, 13.903], [9.015, 4.967, 16.268]]}, "run_times": ["melt and quench of 2 cells with the learned potential PET-MAD, 64 runs (166 atoms): 2,293 to 5,320 s each on 4 vCPUs (AMD EPYC, Intel Xeon).", "r²SCAN relaxation, 128 runs (166 atoms): 128 to 1,080 s each on 16 vCPUs (AMD EPYC, Intel Xeon).", "HSE06 single point, 4 runs (166 atoms): 468 to 737 s each on 16 vCPUs (AMD EPYC, Intel Xeon)."]}